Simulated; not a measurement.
{"series": "A free film of a compound in the phase polar orthorhombic (Pca2₁) with (100) faces, 6 layers of cations thick, at -3% biaxial strain, bare", "what_changes": "the compound", "about": "These values are gathered from the members' own records, and the series may have further members that aren't given here. A pair of members is compared in the methods that have both. The methods disagree on it if two put it in opposite orders, each by more than any stated margin, and it's otherwise too close to tell if one is within that margin. Signs are counted likewise. A percentage is null where the mean size is within the margin. Agreement between methods doesn't show that they're right.", "quantities": [{"quantity": "the mean surface energy of its two faces, in J/m²", "methods_and_checks": ["Single points, in VASP unless another code is named, on r²SCAN+rVV10 structures that the learned potential PET-MAD searched, at 0 K with static nuclei. One-shot HSE06 is HSE06's energy and levels on r²SCAN+rVV10's orbitals, without self-consistency. r²SCAN+rVV10's bare surface energies, as means over Wulff shapes, against 17 measured on oxides, nearly all by calorimetry on powders: 28% off on average (our mark is 25%), and 7 are too large in size; the changes between them are 79% off (mark 50%), and 37 of 49 go the right way. This missed our marks. The measurements disagree too: monoclinic ZrO2 has 3.45 J/m² by its heat of solution (Radha et al., 2009), and 1.93 by that of adsorbing water (Drazin and Castro, 2015). r²SCAN+rVV10's shifts of the outer atoms, against 18 from diffraction on TiO2, Al2O3, MgO and ZnO: 64% off on average (our mark is 40%), and 12 are too large in size; 16 of 18 have the right sign. This missed our marks. A search with twice the effort, from another seed, found a lower form, by over 0.02 J/m², in 0 of 40 bare films that keep their phase. The largest gain was 0.00 J/m², or 0% of their mean surface energy. The records give the forms so found, but a film with no such start may have missed as much."], "members": [{"member": "HfO2", "r²SCAN+rVV10": 2.056, "r²SCAN": 1.749, "PBEsol": 1.68, "LDA": 1.973, "one-shot HSE06": 1.564, "HSE06": 1.554}, {"member": "ZrO2", "r²SCAN+rVV10": 1.858, "r²SCAN": 1.574, "PBEsol": 1.521, "LDA": 1.814, "one-shot HSE06": 1.416, "HSE06": 1.416}, {"member": "Hf0.5Zr0.5O2", "r²SCAN+rVV10": 1.952, "r²SCAN": 1.657, "PBEsol": 1.599, "LDA": 1.892, "one-shot HSE06": 1.489, "HSE06": 1.484}], "agreement": {"margin": 0.02, "all methods": {"on_each_member's_sign": {"agree": 3, "disagree": 0}, "on_each_pair's_order": {"agree": 3, "disagree": 0}}, "r²SCAN against r²SCAN+rVV10": {"on_each_member's_sign": {"agree": 3, "disagree": 0}, "on_each_pair's_order": {"agree": 3, "disagree": 0}, "mean_difference": -0.295, "mean_absolute_difference_as_percent_of_the_mean_size": 15.1, "mean_absolute_difference_in_changes_between_members_as_percent_of_their_mean_size": 11.6}, "PBEsol against r²SCAN+rVV10": {"on_each_member's_sign": {"agree": 3, "disagree": 0}, "on_each_pair's_order": {"agree": 3, "disagree": 0}, "mean_difference": -0.355, "mean_absolute_difference_as_percent_of_the_mean_size": 18.2, "mean_absolute_difference_in_changes_between_members_as_percent_of_their_mean_size": 19.7}, "LDA against r²SCAN+rVV10": {"on_each_member's_sign": {"agree": 3, "disagree": 0}, "on_each_pair's_order": {"agree": 3, "disagree": 0}, "mean_difference": -0.0623, "mean_absolute_difference_as_percent_of_the_mean_size": 3.2, "mean_absolute_difference_in_changes_between_members_as_percent_of_their_mean_size": 19.7}, "one-shot HSE06 against r²SCAN+rVV10": {"on_each_member's_sign": {"agree": 3, "disagree": 0}, "on_each_pair's_order": {"agree": 3, "disagree": 0}, "mean_difference": -0.466, "mean_absolute_difference_as_percent_of_the_mean_size": 23.8, "mean_absolute_difference_in_changes_between_members_as_percent_of_their_mean_size": 25.3}, "HSE06 against r²SCAN+rVV10": {"on_each_member's_sign": {"agree": 3, "disagree": 0}, "on_each_pair's_order": {"agree": 3, "disagree": 0}, "mean_difference": -0.471, "mean_absolute_difference_as_percent_of_the_mean_size": 24.1, "mean_absolute_difference_in_changes_between_members_as_percent_of_their_mean_size": 30.3}}}, {"quantity": "the film's energy over the compound's usual crystal, in meV per cation", "methods_and_checks": ["Single points, in VASP unless another code is named, on r²SCAN+rVV10 structures that the learned potential PET-MAD searched, at 0 K with static nuclei. One-shot HSE06 is HSE06's energy and levels on r²SCAN+rVV10's orbitals, without self-consistency. r²SCAN+rVV10's bare surface energies, as means over Wulff shapes, against 17 measured on oxides, nearly all by calorimetry on powders: 28% off on average (our mark is 25%), and 7 are too large in size; the changes between them are 79% off (mark 50%), and 37 of 49 go the right way. This missed our marks. The measurements disagree too: monoclinic ZrO2 has 3.45 J/m² by its heat of solution (Radha et al., 2009), and 1.93 by that of adsorbing water (Drazin and Castro, 2015). r²SCAN+rVV10's shifts of the outer atoms, against 18 from diffraction on TiO2, Al2O3, MgO and ZnO: 64% off on average (our mark is 40%), and 12 are too large in size; 16 of 18 have the right sign. This missed our marks. A search with twice the effort, from another seed, found a lower form, by over 0.02 J/m², in 0 of 40 bare films that keep their phase. The largest gain was 0.00 J/m², or 0% of their mean surface energy. The records give the forms so found, but a film with no such start may have missed as much."], "members": [{"member": "HfO2", "r²SCAN+rVV10": 634.9, "r²SCAN": 591.5, "PBEsol": 554.5, "LDA": 577.2, "one-shot HSE06": 551.0, "HSE06": 549.3}, {"member": "ZrO2", "r²SCAN+rVV10": 577.5, "r²SCAN": 535.6, "PBEsol": 496.3, "LDA": 524.9, "one-shot HSE06": 497.3, "HSE06": 498.0}, {"member": "Hf0.5Zr0.5O2", "r²SCAN+rVV10": 604.4, "r²SCAN": 561.6, "PBEsol": 524.0, "LDA": 549.7, "one-shot HSE06": 522.7, "HSE06": 522.2}], "agreement": {"margin": 3.0, "all methods": {"on_each_member's_sign": {"agree": 3, "disagree": 0}, "on_each_pair's_order": {"agree": 3, "disagree": 0}}, "r²SCAN against r²SCAN+rVV10": {"on_each_member's_sign": {"agree": 3, "disagree": 0}, "on_each_pair's_order": {"agree": 3, "disagree": 0}, "mean_difference": -42.7, "mean_absolute_difference_as_percent_of_the_mean_size": 7.1, "mean_absolute_difference_in_changes_between_members_as_percent_of_their_mean_size": 2.6}, "PBEsol against r²SCAN+rVV10": {"on_each_member's_sign": {"agree": 3, "disagree": 0}, "on_each_pair's_order": {"agree": 3, "disagree": 0}, "mean_difference": -80.7, "mean_absolute_difference_as_percent_of_the_mean_size": 13.3, "mean_absolute_difference_in_changes_between_members_as_percent_of_their_mean_size": 1.4}, "LDA against r²SCAN+rVV10": {"on_each_member's_sign": {"agree": 3, "disagree": 0}, "on_each_pair's_order": {"agree": 3, "disagree": 0}, "mean_difference": -55.0, "mean_absolute_difference_as_percent_of_the_mean_size": 9.1, "mean_absolute_difference_in_changes_between_members_as_percent_of_their_mean_size": 8.9}, "one-shot HSE06 against r²SCAN+rVV10": {"on_each_member's_sign": {"agree": 3, "disagree": 0}, "on_each_pair's_order": {"agree": 3, "disagree": 0}, "mean_difference": -81.9, "mean_absolute_difference_as_percent_of_the_mean_size": 13.5, "mean_absolute_difference_in_changes_between_members_as_percent_of_their_mean_size": 6.4}, "HSE06 against r²SCAN+rVV10": {"on_each_member's_sign": {"agree": 3, "disagree": 0}, "on_each_pair's_order": {"agree": 3, "disagree": 0}, "mean_difference": -82.4, "mean_absolute_difference_as_percent_of_the_mean_size": 13.6, "mean_absolute_difference_in_changes_between_members_as_percent_of_their_mean_size": 10.6}}}, {"quantity": "the film's gap, in eV", "methods_and_checks": ["Single points, in VASP unless another code is named, on r²SCAN+rVV10 structures that the learned potential PET-MAD searched, at 0 K with static nuclei. One-shot HSE06 is HSE06's energy and levels on r²SCAN+rVV10's orbitals, without self-consistency. The crystals' ionisation energies in HSE06, one-shot or self-consistent, against 9 from photoemission on oxides and GaN: 7% off on average (our mark is 10%), and 3 are too large in size; the changes between them are 71% off (mark 50%), and 24 of 27 go the right way. This missed our marks. A search with twice the effort, from another seed, found a lower form, by over 0.02 J/m², in 0 of 40 bare films that keep their phase. The largest gain was 0.00 J/m², or 0% of their mean surface energy. The records give the forms so found, but a film with no such start may have missed as much. One-shot gaps are wider than self-consistent ones by 10% in TiO2, 32% in CeO2, and within 5% of them in our other compounds that had both."], "members": [{"member": "HfO2", "r²SCAN+rVV10": 4.45, "one-shot HSE06": 5.68, "HSE06": 5.58}, {"member": "ZrO2", "r²SCAN+rVV10": 4.23, "one-shot HSE06": 5.43, "HSE06": 5.33}, {"member": "Hf0.5Zr0.5O2", "r²SCAN+rVV10": 4.07, "one-shot HSE06": 5.29, "HSE06": 5.2}], "agreement": {"margin": 0.05, "all methods": {"on_each_member's_sign": {"agree": 3, "disagree": 0}, "on_each_pair's_order": {"agree": 3, "disagree": 0}}, "one-shot HSE06 against r²SCAN+rVV10": {"on_each_member's_sign": {"agree": 3, "disagree": 0}, "on_each_pair's_order": {"agree": 3, "disagree": 0}, "mean_difference": 1.22, "mean_absolute_difference_as_percent_of_the_mean_size": 28.6, "mean_absolute_difference_in_changes_between_members_as_percent_of_their_mean_size": 7.9}, "HSE06 against r²SCAN+rVV10": {"on_each_member's_sign": {"agree": 3, "disagree": 0}, "on_each_pair's_order": {"agree": 3, "disagree": 0}, "mean_difference": 1.12, "mean_absolute_difference_as_percent_of_the_mean_size": 26.4, "mean_absolute_difference_in_changes_between_members_as_percent_of_their_mean_size": 7.9}}}, {"quantity": "the crystal's ionisation energy through the film's faces, as their mean, in eV", "methods_and_checks": ["Single points, in VASP unless another code is named, on r²SCAN+rVV10 structures that the learned potential PET-MAD searched, at 0 K with static nuclei. One-shot HSE06 is HSE06's energy and levels on r²SCAN+rVV10's orbitals, without self-consistency. The crystals' ionisation energies in HSE06, one-shot or self-consistent, against 9 from photoemission on oxides and GaN: 7% off on average (our mark is 10%), and 3 are too large in size; the changes between them are 71% off (mark 50%), and 24 of 27 go the right way. This missed our marks. A search with twice the effort, from another seed, found a lower form, by over 0.02 J/m², in 0 of 40 bare films that keep their phase. The largest gain was 0.00 J/m², or 0% of their mean surface energy. The records give the forms so found, but a film with no such start may have missed as much. One-shot gaps are wider than self-consistent ones by 10% in TiO2, 32% in CeO2, and within 5% of them in our other compounds that had both."], "members": [{"member": "HfO2", "r²SCAN+rVV10": 8.17, "one-shot HSE06": 8.92, "HSE06": 8.93}, {"member": "ZrO2", "r²SCAN+rVV10": 7.93, "one-shot HSE06": 8.69, "HSE06": 8.72}, {"member": "Hf0.5Zr0.5O2", "r²SCAN+rVV10": 8.06, "one-shot HSE06": 8.8, "HSE06": 8.82}], "agreement": {"margin": 0.05, "all methods": {"on_each_member's_sign": {"agree": 3, "disagree": 0}, "on_each_pair's_order": {"agree": 3, "disagree": 0}}, "one-shot HSE06 against r²SCAN+rVV10": {"on_each_member's_sign": {"agree": 3, "disagree": 0}, "on_each_pair's_order": {"agree": 3, "disagree": 0}, "mean_difference": 0.75, "mean_absolute_difference_as_percent_of_the_mean_size": 9.3, "mean_absolute_difference_in_changes_between_members_as_percent_of_their_mean_size": 8.3}, "HSE06 against r²SCAN+rVV10": {"on_each_member's_sign": {"agree": 3, "disagree": 0}, "on_each_pair's_order": {"agree": 3, "disagree": 0}, "mean_difference": 0.77, "mean_absolute_difference_as_percent_of_the_mean_size": 9.6, "mean_absolute_difference_in_changes_between_members_as_percent_of_their_mean_size": 12.5}}}, {"quantity": "the mean surface stress, in N/m", "methods_and_checks": ["Single points, in VASP unless another code is named, on r²SCAN+rVV10 structures that the learned potential PET-MAD searched, at 0 K with static nuclei. One-shot HSE06 is HSE06's energy and levels on r²SCAN+rVV10's orbitals, without self-consistency. It hasn't been checked against measurements. A search with twice the effort, from another seed, found a lower form, by over 0.02 J/m², in 0 of 40 bare films that keep their phase. The largest gain was 0.00 J/m², or 0% of their mean surface energy. The records give the forms so found, but a film with no such start may have missed as much."], "members": [{"member": "HfO2", "r²SCAN+rVV10": 0.43}, {"member": "ZrO2", "r²SCAN+rVV10": -0.36}, {"member": "Hf0.5Zr0.5O2", "r²SCAN+rVV10": 0.11}]}, {"quantity": "the polar shift in the film's middle, as a percentage of the crystal's", "methods_and_checks": ["Single points, in VASP unless another code is named, on r²SCAN+rVV10 structures that the learned potential PET-MAD searched, at 0 K with static nuclei. One-shot HSE06 is HSE06's energy and levels on r²SCAN+rVV10's orbitals, without self-consistency. It hasn't been checked against measurements. A search with twice the effort, from another seed, found a lower form, by over 0.02 J/m², in 0 of 40 bare films that keep their phase. The largest gain was 0.00 J/m², or 0% of their mean surface energy. The records give the forms so found, but a film with no such start may have missed as much."], "members": [{"member": "HfO2", "r²SCAN+rVV10": 90.0}, {"member": "ZrO2", "r²SCAN+rVV10": 86.0}, {"member": "Hf0.5Zr0.5O2", "r²SCAN+rVV10": 88.0}]}]}